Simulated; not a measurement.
{"formula": "Hf2N2S", "space_group": "Immm", "property": "point defect", "of": {"defect": "interstitial S"}, "method": {"name": "HSE06 supercell at one k-point, with the atoms held where r²SCAN left them after a search in PBEsol, and corrected for its size", "program": "VASP 6.6.1, with our DFT code for the band gap and the permittivities, and pydefect 0.10.1 for the correction"}, "notes": ["Charges from 0 to −2 were calculated, in a supercell of 60 atoms whose images lie 10.7 Å apart. There, at one mean-value k-point, away from Γ, VASP relaxed twelve defect structures with PBEsol, and then, with r²SCAN, the best at each charge that the defect held. A relaxation stops, often at its first step in the second functional, once it is predicted to gain under 4 meV more in the first or 8 meV in the second, and that gain is counted. One that runs out of steps may have up to 50 meV left. The size correction (after Kumagai and Oba) uses a static permittivity of 11 to 45 by axis.", "VASP then ran HSE06 on four of the defect's structures and on the perfect cell, with the atoms held. Those are the states that were stable in r²SCAN or might become so, and the hybrid hasn't tested any other charge. The valence-band top is the perfect cell's highest level, moved by r²SCAN's step from its k-point to the true top, and the gap of 3.2 eV is HSE06's by our DFT code. These values leave out spin–orbit coupling, which hardly changes the ground state's gap.", "Only its likeliest places were calculated, so a lower one may have been missed. Only the nearest neighbours are listed, so longer bonds may be left out.", "The remaining notes are on the crystal's structure and ground state.", "A real form can lie above another if it is made at high pressure or temperature. DFT can also misrank two forms, as r²SCAN puts rutile above anatase, and hcp Co above bcc.", "The gap in r²SCAN is typically 20 to 30% too narrow, by our tests."], "caution": "Some of these results are doubtful; see the notes after them.", "structure": {"cell": {"a": 3.504, "b": 4.13, "c": 11.454}, "sites": [["Hf", "4i", 0, 0, 0.174], ["N", "4j", 0.5, 0, 0.2786], ["S", "2b", 0, 0.5, 0.5]], "relaxed_in": "r²SCAN", "starting_structure": "a calculated one from the Materials Project"}, "values": {"host_band_gap_eV": 3.2, "stable_charges": [0, -2], "further_charges_may_be_stable": true, "transition_levels": [{"charges": "0/-2", "above_valence_band_eV": 2.08, "below_conduction_band_eV": 1.12}]}, "ground_state": {"method": "r²SCAN", "program": "our DFT code", "energy_above_hull_meV_per_atom": 44, "magnetic_order": "none"}, "notes_on_the_results": {"notes": ["As the Fermi level rises through the gap, the defect's charge goes from 0 to −2. (0/−2) lies 2.08 eV above the valence-band top and 1.12 eV below the conduction-band bottom. It takes more than one electron at once (negative U), and there the charge −1 lies 0.36 eV higher. No positive state was found to be stable in the gap.", "Counting from the valence-band top, the study from r²SCAN's energies, in the same gap, has (0/−2) at 1.98 eV.", "At a charge of −2, it has 4 Hf at 2.74 Å, 2 N at 2.76 Å and 2 S at 3.16 Å, and 2 S atoms have moved 0.7 Å away from it. At a charge of 0, it has 1 S at 2.13 Å, and one S atom has moved 1.1 Å away from it.", "No run was made at a positive charge, since the search stops where PBEsol shows no level of the defect's own for more holes, so such a state isn't ruled out.", "HSE06 often makes so wide a gap too narrow, by a few tenths of an eV or, in the widest, by over 2 eV, so levels may lie further from one edge or both than is given, and one just inside the true gap may be missed.", "The remaining notes are on the crystal's structure and ground state.", "The crystal lies 44 meV per atom above another structure of this formula, one built by analogy with a form of Zr₂N₂S, in space group P6_3/mmc."], "on_the_method": {"known_error": "This sort of defect wasn't checked systematically, but donors' levels deeper than 0.1 eV were 0.3 eV from measured ones on average, and anion vacancies' 0.5 eV."}}, "run_times": {"this_property": ["Our DFT code, r²SCAN single point (5 atoms, 144 k-points): 6 s on 4 vCPUs (AMD EPYC).", "Our DFT code, HSE06 single point with band energies (5 atoms, 144 k-points, bands at 3 k-points): 44 s on 16 vCPUs (AMD EPYC).", "Our DFT code, r²SCAN single point with band energies (5 atoms, 243 k-points, bands at 4 k-points): 6 s on 4 vCPUs (AMD EPYC).", "Our DFT code, r²SCAN DFPT Γ-point phonons, permittivity and Born charges with their ground state (5 atoms, 200 k-points, further k-points of its own for the field's response): 25 s on 16 vCPUs (AMD EPYC).", "pydefect, finite-size charge corrections, 16 runs: 2 to 7 s each on 4 vCPUs (AMD EPYC), summing to 50 s.", "Its runs, timed or not, include those on the perfect crystal, and the semilocal search for the defect's structures."]}}